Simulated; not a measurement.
{"formula": "CuCrSnSe4", "space_group": "Imma", "property": "electric field gradients and quadrupole couplings", "method": {"name": "r²SCAN", "program": "dft", "known_error": "In our tests on 74 crystals, none a known magnet or with a U, 83 quadrupole couplings lay typically 10% from the measured ones, but small ones can be far off, and in four salts with nearly degenerate d orbitals Fe's Mössbauer splittings were mostly 1.6 to 3 times too large."}, "notes": ["The gradients are for atoms at rest. Vzz is the tensor's principal value of largest size. A coupling is the size of eQVzz/h, for the isotope's tabulated quadrupole moment Q (Stone, IAEA, INDC(NDS)-0833, 2021). A site's number counts its element's sites in the structure's order.", "Spin–orbit coupling is left out, which can move the gradients at and beside Sn. In our tests it moved some heavy elements' by next to nothing, and Bi's in Bi₂Se₃ by over half.", "The gradients are those of the magnetic state, whose order, uneven filling of the orbitals or slight distortion can give a site a gradient or an asymmetry that the structure's symmetry forbids. Where it makes a site's atoms differ, the largest is given. An NQR line leaves out the hyperfine field of that order, which would split it.", "The remaining notes are on the crystal's structure and ground state.", "r²SCAN can choose the wrong magnetic order, or give one to a crystal that really has none."], "caution": "The crystal's structure or ground state is in some doubt; see the notes after the results.", "structure": {"cell": {"a": 7.544, "b": 7.666, "c": 10.693}, "sites": [["Cu", "4e", 0, 0.25, 0.6333], ["Cr", "4c", 0.25, 0.25, 0.25], ["Sn", "4a", 0, 0, 0], ["Se", "8h", 0, 0.0213, 0.2509], ["Se", "8i", 0.2475, 0.25, 0.4891]], "relaxed_in": "r²SCAN", "starting_structure": "a calculated one from the Materials Project"}, "values": {"sites": {"Cu": {"Vzz_1e21_V_per_m2": 0.22, "asymmetry": 0.44, "Vzz_axis": "along c", "isotope": "63Cu", "quadrupole_coupling_size_MHz": 1.16, "highest_NQR_line_MHz": 0.599}, "Cr": {"Vzz_1e21_V_per_m2": 0.47, "asymmetry": 0.28, "isotope": "53Cr", "quadrupole_coupling_size_MHz": 1.69, "highest_NQR_line_MHz": 0.854}, "Sn": {"Vzz_1e21_V_per_m2": -1.94, "asymmetry": 0.13}, "Se1": {"Vzz_1e21_V_per_m2": 9.23, "asymmetry": 0.45}, "Se2": {"Vzz_1e21_V_per_m2": -6.67, "asymmetry": 0.41}}}, "ground_state": {"method": "r²SCAN", "program": "dft", "energy_above_hull_meV_per_atom": 0, "magnetic_order": "antiferromagnetic"}, "notes_on_the_results": {"notes": ["By Löwdin's projections, Cu's d orbitals hold 9.79 electrons, and dxy + dx²−y² − (dxz + dyz)/2 − dz² is 0.00, with z along the axis of Vzz. These counts move charge from anions to cations, so they compare only between sites with like neighbours, and to about 0.03 electron. A positive imbalance makes Vzz more positive, but uneven p orbitals, which aren't counted, often outweigh it.", "The remaining notes are on the crystal's structure and ground state.", "The ground state's band edges weren't searched for again with spin–orbit coupling, so its gap with that may be too wide.", "Calculated moments can open a gap as narrow as this crystal's in one that is really a metal, as r²SCAN's do in TaSe₂, though a real gap may also be wider."]}, "run_times": {"this_property": ["r²SCAN single point with electric field gradients (28 atoms, 150 k-points, spin-polarised): 79 s on 16 vCPUs (AMD EPYC).", "r²SCAN single point (28 atoms, 150 k-points, spin-polarised): 1.8 min on 16 vCPUs (AMD EPYC).", "Together these used 50 vCPU-minutes."]}}